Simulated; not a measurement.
{"formula": "Na8AmSi6O18", "space_group": "R-3m", "property": "electric field gradients and quadrupole couplings", "method": {"name": "r²SCAN", "program": "dft", "known_error": "In our tests on 74 crystals, none a known magnet or with a U, 83 quadrupole couplings lay typically 10% from the measured ones, but small ones can be far off, and in four salts with nearly degenerate d orbitals Fe's Mössbauer splittings were mostly 1.6 to 3 times too large."}, "notes": ["The gradients are for atoms at rest. Vzz is the tensor's principal value of largest size. A coupling is the size of eQVzz/h, for the isotope's tabulated quadrupole moment Q (Stone, IAEA, INDC(NDS)-0833, 2021). A site's number counts its element's sites in the structure's order.", "Spin–orbit coupling is left out, which can move the gradients at and beside Am. In our tests it moved some heavy elements' by next to nothing, and Bi's in Bi₂Se₃ by over half.", "The gradients are those of the magnetic state, whose order, uneven filling of the orbitals or slight distortion can give a site a gradient or an asymmetry that the structure's symmetry forbids. Where it makes a site's atoms differ, the largest is given. An NQR line leaves out the hyperfine field of that order, which would split it.", "The remaining notes are on the crystal's structure and ground state.", "Nearly all the compounds of Am from which the hull is built are copies of like elements' compounds, so a missing competing phase is likelier than usual.", "A partly filled 5f shell has several states in r²SCAN, and a calculation can end in one that is up to 0.1 eV per atom above the lowest, with another gap and another ranking of the magnetic orders. In our tests against measurement, r²SCAN bound trivalent americium too weakly, by about 0.8 eV for each Am atom, and tetravalent by 0.4. So it can make americium divalent where it really isn't.", "r²SCAN puts the filled 5f levels of americium too high and the empty ones too low, so the real gap may be much wider than r²SCAN's, as it was by 1.5 to 2 eV in our tests of three dioxides.", "With spin–orbit coupling a gap in r²SCAN is usually too narrow, so it needn't be nearer the real one than the gap without.", "r²SCAN can choose the wrong magnetic order, or give one to a crystal that really has none."], "caution": "The crystal's structure or ground state is in some doubt; see the notes after the results.", "values": {"sites": {"Na1": {"Vzz_1e21_V_per_m2": 0.176, "asymmetry": 0.0, "Vzz_axis": "along c", "isotope": "23Na", "quadrupole_coupling_size_MHz": 0.442, "highest_NQR_line_MHz": 0.221}, "Na2": {"Vzz_1e21_V_per_m2": -1.81, "asymmetry": 0.26, "Vzz_axis": "towards a neighbouring O", "isotope": "23Na", "quadrupole_coupling_size_MHz": 4.55, "highest_NQR_line_MHz": 2.3}, "Na3": {"Vzz_1e21_V_per_m2": 0.75, "asymmetry": 0.04, "Vzz_axis": "at 80° to its shortest bond (to O)", "isotope": "23Na", "quadrupole_coupling_size_MHz": 1.88, "highest_NQR_line_MHz": 0.939}, "Am": {"Vzz_1e21_V_per_m2": null}, "Si": {"Vzz_1e21_V_per_m2": -4.45, "asymmetry": 0.49}, "O1": {"Vzz_1e21_V_per_m2": 8.59, "asymmetry": 0.08, "isotope": "17O", "quadrupole_coupling_size_MHz": 5.32, "highest_NQR_line_MHz": 1.59}, "O2": {"Vzz_1e21_V_per_m2": 4.82, "asymmetry": 0.14, "isotope": "17O", "quadrupole_coupling_size_MHz": 2.98, "highest_NQR_line_MHz": 0.891}, "O3": {"Vzz_1e21_V_per_m2": 3.68, "asymmetry": 0.41, "isotope": "17O", "quadrupole_coupling_size_MHz": 2.27, "highest_NQR_line_MHz": 0.662}}}, "structure": {"cell": {"a": 10.374, "c": 13.394}, "sites": [["Na", "6c", 0, 0, 0.2509], ["Na", "9d", 0.5, 0, 0.5], ["Na", "9e", 0.5, 0, 0], ["Am", "3a", 0, 0, 0], ["Si", "18h", 0.1513, 0.8487, 0.5661], ["O", "18g", 0.2529, 0, 0.5], ["O", "18h", 0.092, 0.908, 0.1099], ["O", "18h", 0.1158, 0.8842, 0.6742]], "relaxed_in": "r²SCAN", "starting_structure": "a guess, made by putting other elements into another crystal's structure, with its cell estimated from like compounds, by learned potentials and a fit to DFT's volumes"}, "ground_state": {"method": "r²SCAN", "program": "dft", "energy_above_hull_meV_per_atom": 14, "magnetic_order": "ferromagnetic", "kind_of_order_is_decided_in_this_method": false}, "notes_on_the_results": {"notes": ["In 10²¹ V/m², Vzz comes out as −55.3 (asymmetry 0.00) at Am. That isn't given as a value, since the f shell may be partly filled, and this calculation can't be relied on for which of its orbitals are filled.", "The remaining notes are on the crystal's structure and ground state.", "The ground state's moments on americium are the spins alone, without the orbital moments that spin–orbit coupling brings. The real moments on americium, and their order, may be quite different, or they may vanish.", "The magnetic order is undecided, since the lowest states are too close to rank with confidence. The spins lie 7.5 Å or more apart and hardly couple, so they would be paramagnetic at all but the lowest temperatures."]}, "run_times": {"this_property": ["r²SCAN single point with electric field gradients (33 atoms, 128 k-points, spin-polarised): 54 s on 16 vCPUs (Intel Xeon)."]}}